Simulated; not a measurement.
{"formula": "Mg5Ga4Al", "space_group": "P4/mmm", "property": "Bader charges", "method": {"name": "r²SCAN, with Bader's analysis of the density", "program": "our DFT code", "known_error": "In our tests on over 100 crystals, our DFT code's and VASP's mean charges of an element differed by 0.01 e in the median, and by about 0.3 e at most, in perchlorates, where our DFT code's match a calculation with all the electrons."}, "notes": ["A Bader charge is not an oxidation state: in a salt it's usually smaller, and in an alloy it also counts how the atoms share the space.", "Our own script averages the atoms' charges, and gives any maximum of the density on a bond between two like atoms of a non-metal or metalloid to those atoms.", "Electrons between the atoms, as in an electride, count as an atom's unless the density has a maximum there."], "caution": "The crystal's structure or ground state is in some doubt; see the notes after the results.", "values": {"mean_charges_e": {"Mg": 1.51, "Ga": -1.52, "Al": -1.49}, "mean_basin_volumes_Å3": {"Mg": 6.7, "Ga": 29.9, "Al": 31.4}}, "structure": {"cell": {"a": 2.993, "c": 20.624}, "sites": [["Mg", "1a", 0, 0, 0], ["Mg", "2g", 0, 0, 0.1978], ["Mg", "2g", 0, 0, 0.3964], ["Ga", "2h", 0.5, 0.5, 0.0989], ["Ga", "2h", 0.5, 0.5, 0.297], ["Al", "1d", 0.5, 0.5, 0.5]], "relaxed_in": "r²SCAN", "starting_structure": "a calculated one from the Alexandria database"}, "ground_state": {"method": "r²SCAN", "program": "our DFT code", "energy_above_hull_meV_per_atom": 51, "magnetic_order": "none"}, "notes_on_the_results": {"notes": ["The remaining notes are on the crystal's structure and ground state.", "The crystal's relaxation moved far from the starting structure."]}, "run_times": {"this_property": ["Our DFT code, r²SCAN single point with Bader charges (10 atoms, 512 k-points): 22 s on 4 vCPUs (AMD EPYC)."]}}